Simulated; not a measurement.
{"formula": "Y2Au3Zn2", "space_group": "Cmcm", "property": "relaxed structure and formation energy", "method": {"name": "r²SCAN", "program": "our DFT code", "known_error": "On alloys and other crystals with few anions or none in our tests, it missed measured formation enthalpies by 0.05 eV per atom and volumes by 1.5% on average. Its competing phases and elements may have used any of our builds. Put on one zero, their energies agreed within 0.13 meV per atom in nine of ten, but about one magnetic run in fifty ended in another state."}, "notes": ["A learned potential took the relaxation's first steps, and DFT finished it. No distortion of lower symmetry was looked for, except any that an order of spins or orbitals brings, so the crystal may be unstable against one.", "The values with spin–orbit coupling rest on a further run, with no atom moved. All the others leave it out. In our tests on six compounds, our DFT code and VASP differed by 0.01 eV per atom on average in the coupling's effect on the formation energy.", "The hull is built from a list of measured and predicted phases of these elements, in the same method. Most of those were relaxed by a learned potential and then loosely by DFT, which in a few left the potential's cell as it was.", "In our tests the cohesive energies of 22 transition metals missed by 0.4 eV per atom on average, and a compound carries its elements' errors in proportion.", "The states at the Fermi level are averaged over about 0.1 eV.", "A label such as Y1 counts that element's sites, in the structure's order.", "The formation energy is relative to hcp Y (ferromagnetic in r²SCAN, unlike the real metal; the moments lower that metal by about 40 meV per Y atom), fcc Au and hcp Zn.", "Our list of phases has no other structure of this formula, so none was compared."], "structure": {"cell": {"a": 4.028, "b": 19.229, "c": 7.444}, "sites": [["Y", "4c", 0, 0.058, 0.25], ["Y", "4c", 0, 0.8465, 0.25], ["Au", "4c", 0, 0.2277, 0.25], ["Au", "8f", 0, 0.4346, 0.0599], ["Zn", "8f", 0, 0.3077, 0.555]], "relaxed_in": "r²SCAN", "before_relaxation": {"source": "a calculated one from the Alexandria database", "space_group": "Cmcm", "cell": {"a": 4.076, "b": 19.394, "c": 7.502}, "sites": [["Y", "4c", 0, 0.0575, 0.25], ["Y", "4c", 0, 0.8461, 0.25], ["Au", "4c", 0, 0.2276, 0.25], ["Au", "8f", 0, 0.4346, 0.0602], ["Zn", "8f", 0, 0.3076, 0.5542]]}}, "values": {"formation_energy_eV_per_atom": -0.697, "energy_above_hull_meV_per_atom": 42, "cohesive_energy_eV_per_atom": 3.76, "band_gap_eV": 0.0, "states_at_fermi_level_per_eV_per_atom": 0.51, "unenhanced_sommerfeld_coefficient_mJ_per_K2_per_mol_of_atoms": 1.2, "density_g_per_cm3": 10.36, "volume_Å3_per_atom": 20.6, "magnetic_order": "none", "formation_energy_with_spin_orbit_eV_per_atom": -0.725, "band_gap_with_spin_orbit_eV": 0.0, "states_at_fermi_level_with_spin_orbit_per_eV_per_atom": 0.51, "dimensions_of_bonding": 3, "is_polar": false, "nearest_neighbours_Å": {"Au–Zn": 2.57, "Y–Au": 2.99}, "neighbours": {"Y1": "9 Au (4 at 3.07, 1 at 3.26 and 4 at 3.42 Å) and 4 Zn at 3.58 Å", "Y2": "6 Au (4 at 2.99 and 2 at 3.05 Å) and 6 Zn (4 at 3.13 and 2 at 3.30 Å)", "Au1": "6 Zn (4 at 2.57 and 2 at 2.74 Å) and 3 Y (2 at 3.05 and 1 at 3.26 Å)", "Au2": "1 Zn at 2.59 Å, 2 Au at 2.67 and 2.83 Å and 6 Y (2 at 2.99, 2 at 3.07 and 2 at 3.42 Å)", "Zn": "4 Au (2 at 2.57, 1 at 2.59 and 1 at 2.74 Å), 3 Zn (1 at 2.90 and 2 at 3.11 Å) and 5 Y (2 at 3.13, 1 at 3.30 and 2 at 3.58 Å)"}, "lowest_mixture_of_other_formulas": [{"formula": "Y3Au4Zn7", "space_group": "C2/m", "share_of_atoms": 0.4, "formation_energy_eV_per_atom": -0.577, "structure_is_from": "Alexandria"}, {"formula": "YAu2", "space_group": "I4/mmm", "share_of_atoms": 0.343, "formation_energy_eV_per_atom": -0.919, "structure_is_from": "the Materials Project"}, {"formula": "YAuZn", "space_group": "Pnma", "share_of_atoms": 0.257, "formation_energy_eV_per_atom": -0.749, "structure_is_by_analogy": true}], "energy_above_that_mixture_meV_per_atom": 42}, "notes_on_the_results": {"notes": ["No lower state came from starting with parallel or opposed spins."]}, "run_times": {"relaxation_and_ground_state": ["The learned potential PET-MAD, first guess at the structure, which DFT may not use (14 atoms): 13 s on 4 vCPUs (AMD EPYC).", "Our DFT code, r²SCAN single point, 3 runs (14 atoms): from 19 s (135 k-points, light settings) to 29 s (36 k-points, spin-polarised) on 4 vCPUs (Intel Xeon), summing to 69 s.", "Our DFT code, r²SCAN single point, 9 runs: from 7 s (14 atoms, 135 k-points, spin-polarised, light settings) to 24 s (28 atoms, 60 k-points, spin-polarised, light settings) on 16 vCPUs, summing to 2.0 min.", "Our DFT code, r²SCAN relaxation, 2 runs (14 atoms, 6 steps): 11 s (160 k-points) and 50 s (320 k-points) on 16 vCPUs.", "Our DFT code, r²SCAN single point with band energies (14 atoms, 144 k-points, bands at 168 k-points): 13 s on 16 vCPUs (AMD EPYC).", "Our DFT code, r²SCAN single point with density of states (14 atoms, 80 k-points, 640-point k-mesh for the density of states): 12 s on 16 vCPUs (AMD EPYC).", "Our DFT code, r²SCAN+SOC single point with density of states (14 atoms, 80 k-points, 640-point k-mesh for the density of states): 66 s on 16 vCPUs (Intel Xeon).", "Together these used 79 vCPU-minutes."]}}